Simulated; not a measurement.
{"formula": "K3SbSeS3", "space_group": "R3c", "property": "relaxed structure and formation energy", "method": {"name": "r²SCAN+rVV10", "program": "dft"}, "notes": ["The values with spin–orbit coupling rest on a further run, with no atom moved. All the others leave it out.", "The hull is built from a list of measured and predicted phases of these elements, in the same method. Most of those were relaxed by a learned potential and then loosely by DFT, which in a few left the potential's cell as it was.", "The formation energy is relative to bcc K, rhombohedral Sb, trigonal Se and orthorhombic S₈.", "Our list of phases has no other structure of this formula, so none was compared.", "The gap in r²SCAN+rVV10 is typically 20 to 30% too narrow, by our tests."], "structure": {"cell": {"a": 11.052, "c": 13.24}, "sites": [["K", "18b", 0.0091, 0.4648, 0], ["Sb", "6a", 0, 0, 0.0052], ["Se", "6a", 0, 0, 0.1933], ["S", "18b", 0.1944, 0.4366, 0.6122]], "relaxed_in": "r²SCAN+rVV10", "before_relaxation": {"source": "a calculated one, made by putting other elements into a structure from the Materials Project or the Crystallography Open Database and relaxing it with the learned potential PET-OMat", "space_group": "R3c", "cell": {"a": 11.462, "c": 13.328}, "sites": [["K", "18b", 0.0057, 0.4544, 0], ["Sb", "6a", 0, 0, 0.001], ["Se", "6a", 0, 0, 0.1892], ["S", "18b", 0.1946, 0.443, 0.6082]]}}, "values": {"formation_energy_eV_per_atom": -1.066, "energy_above_hull_meV_per_atom": 0, "cohesive_energy_eV_per_atom": 3.25, "band_gap_eV": 2.4, "gap_is_direct": true, "least_direct_gap_eV": 2.4, "density_g_per_cm3": 2.95, "volume_Å3_per_atom": 29.18, "magnetic_order": "none", "formation_energy_with_spin_orbit_eV_per_atom": -1.063, "band_gap_with_spin_orbit_eV": 2.35, "least_direct_gap_with_spin_orbit_eV": 2.35, "dimensions_of_bonding": 3, "is_polar": true, "nearest_neighbours_Å": {"Sb–S": 2.35, "Sb–Se": 2.49, "K–S": 3.12}, "neighbours": {"K": "5 S (4 at 3.12 to 3.28 and 1 at 3.85 Å) and 2 Se at 3.33 and 3.64 Å [1 more S at 4.48 Å]", "Sb": "3 S at 2.35 Å and 1 Se at 2.49 Å [SbS₃Se tetrahedron]", "Se": "1 Sb at 2.49 Å and 6 K (3 at 3.33 and 3 at 3.64 Å)", "S": "1 Sb at 2.35 Å and 5 K (4 at 3.12 to 3.28 and 1 at 3.85 Å)"}, "shortest_distances_of_other_pairs_Å": {"K–Sb": 3.87, "K–K": 3.89}, "lowest_mixture_of_other_formulas": [{"formula": "K3SbS4", "space_group": "Cmc2_1", "share_of_atoms": 0.75, "formation_energy_eV_per_atom": -1.079, "structure_is_from": "the Materials Project"}, {"formula": "K3SbSe4", "space_group": "R3c", "share_of_atoms": 0.25, "formation_energy_eV_per_atom": -1.027, "structure_is_from": "the Materials Project"}], "energy_above_that_mixture_meV_per_atom": 0}, "notes_on_the_results": {"notes": ["DFT reaches this structure both by itself and after a learned potential has taken the relaxation's first steps. No distortion of lower symmetry was looked for, except any that an order of spins or orbitals brings, so the crystal may be unstable against one.", "No moments survive from a start with parallel spins.", "The band gap is direct, at Γ."], "on_the_method": {"known_error": "On compounds with a large volume per atom in our tests, it missed measured formation enthalpies by 0.06 eV per atom and volumes by 1.7% on average. Its competing phases and elements may have used any of our builds. Put on one zero, their energies agreed within 0.13 meV per atom in nine of ten, but about one magnetic run in fifty ended in another state."}}, "run_times": {"relaxation_and_ground_state": ["The learned potential PET-MAD, first guess at the structure, which DFT may not use (16 atoms): 22 s on 4 vCPUs (Intel Xeon).", "r²SCAN+rVV10 single point, 3 runs (16 atoms, 3×3×3 k-mesh): from 22 s (spin-polarised) to 23 s on 4 vCPUs, summing to 67 s.", "r²SCAN+rVV10 single point (16 atoms, 108 k-points): 6 s on 16 vCPUs (AMD EPYC).", "r²SCAN+rVV10 relaxation, 2 runs (16 atoms, 3×3×3 k-mesh): 11 s (6 steps) and 13 s (8 steps) on 16 vCPUs.", "r²SCAN+rVV10 single point with band energies (16 atoms, 3×3×3 k-mesh, bands at 29 k-points): 10 s on 16 vCPUs (AMD EPYC).", "r²SCAN+rVV10 single point with band energies (16 atoms, 3×3×3 k-mesh, bands at 3 k-points): 14 s on 4 vCPUs (AMD EPYC).", "r²SCAN+rVV10+SOC single point with band energies (16 atoms, 3×3×3 k-mesh, bands at 9 k-points): 13 s on 16 vCPUs (AMD EPYC).", "Together these used 21 vCPU-minutes."]}}